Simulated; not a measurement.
{"formula": "SrGeP2", "space_group": "I-42d", "property": "band gap", "method": {"name": "HSE06, without phonons or spin–orbit coupling, but for the values that name the coupling", "program": "dft", "known_error": "In our tests on 150 semiconductors to which it gave 1 to 4 eV, HSE06 missed the measured gap by 0.3 eV on average, and was up to about 1 eV too narrow in ionic ones."}, "notes": ["HSE06's band edges were sought on its k-mesh, at points where the ground state's bands lie at or near their edges, and where its own levels pointed to a narrower gap. So a place that symmetry doesn't fix is usually taken from those bands, and is only rough.", "Coordinates of k are in the reciprocal axes of the conventional cell."], "values": {"band_gap_eV": 1.32, "gap_type": "indirect", "valence_top_at": "Γ", "conduction_bottom_at": "near k = (0.65, 0, 0)", "least_direct_gap_eV": 2.01, "least_direct_gap_at": "Γ", "band_gap_with_spin_orbit_eV": 1.32}, "structure": {"cell": {"a": 6.961, "c": 8.03}, "sites": [["Sr", "4a", 0, 0, 0], ["Ge", "4b", 0, 0, 0.5], ["P", "8d", 0.3332, 0.25, 0.125]], "relaxed_in": "r²SCAN", "starting_structure": "a calculated one from the Alexandria database"}, "ground_state": {"method": "r²SCAN", "program": "dft", "energy_above_hull_meV_per_atom": 63, "band_gap_eV": 0.96, "magnetic_order": "none"}, "notes_on_the_results": {"notes": ["Spin–orbit coupling doesn't change the gap in r²SCAN on this structure, and so is taken not to change HSE06's."]}, "run_times": {"this_property": ["HSE06 single point with band energies (8 atoms, 5×5×5 k-mesh, bands at 5 k-points): 26 s on 16 vCPUs (AMD EPYC).", "r²SCAN+SOC single point with band energies (8 atoms, 75 k-points, with a search for the band edges over many further k-points): 22 s on 16 vCPUs (AMD EPYC).", "Together these used 13 vCPU-minutes.", "Of these, the runs added for a study of the band edges with spin–orbit coupling (methods run: r²SCAN+SOC) used 5.9 vCPU-minutes.", "A calculation may also rest on runs that weren't added for it."]}}